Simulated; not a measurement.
{"formula": "NaAuGeTe3", "space_group": "P2_1/m", "property": "plasma frequency and Fermi velocity", "method": {"name": "r²SCAN+rVV10", "program": "The DFT code and BoltzTraP2 26.3.1", "known_error": "In our tests on 28 metals, its plasma frequencies missed the measured ones by 13% in the median and were mostly too high, most of all in the magnets Fe and FeSn, at 1.7 and 2.6 times the measured."}, "notes": ["BoltzTraP2 interpolated the bands from 450 irreducible k-points. The sums over the Fermi surface are at 300 K, without spin–orbit coupling. The plasma frequency is Drude's, unscreened. All electrons are taken to have one mean free path λ, which isn't calculated. Correlations that make electrons heavier are left out."], "caution": "Some of these results are doubtful; see the notes after them.", "structure": {"cell": {"a": 9.099, "b": 4.035, "c": 9.882, "beta": 103.29}, "sites": [["Na", "2e", 0.012, 0.25, 0.259], ["Au", "2e", 0.3597, 0.25, 0.1426], ["Ge", "2e", 0.3875, 0.25, 0.5138], ["Te", "2e", 0.4415, 0.25, 0.7948], ["Te", "2e", 0.8187, 0.25, 0.4908], ["Te", "2e", 0.8352, 0.25, 0.9373]], "relaxed_in": "r²SCAN+rVV10", "starting_structure": "a calculated one from the Alexandria database"}, "values": {"plasma_frequency_eV": 0.89, "rms_fermi_velocity_1e5_m_per_s": 2.15, "resistivity_times_mean_free_path_1e-16_ohm_m2": 166, "lowest_plasma_frequency_eV": 0.35, "highest_plasma_frequency_eV": 1.33, "resistivity_times_mean_free_path_along_best_axis_1e-16_ohm_m2": 81.1, "resistivity_times_mean_free_path_along_worst_axis_1e-16_ohm_m2": 456}, "ground_state": {"method": "r²SCAN+rVV10", "program": "dft", "energy_above_hull_meV_per_atom": 52, "magnetic_order": "none"}, "notes_on_the_results": {"notes": ["The plasma frequency is 1.33 eV along b, 0.67 at 6° from a and 0.35 at 6° from the normal to the ab plane, with a root mean square of 0.89. On their own k-mesh, these sums have 0.19 states per eV and atom at the Fermi level.", "The resistivity times λ is 81.1 × 10⁻¹⁶ Ω m² along b, 283 at 3° from a and 456 at 3° from the normal to the ab plane, with a harmonic mean of 166.", "In this method it has few carriers, whose number rests on a slight overlap of the bands, so these figures are only rough.", "The remaining notes are on the crystal's structure and ground state.", "The ground state's bands, in r²SCAN+rVV10, touch or overlap only slightly, and that functional can close a real gap."]}, "run_times": {"this_property": ["r²SCAN+rVV10 single point with band energies, 5 runs (12 atoms, 120 k-points): from 22 s (bands at 64 k-points) to 47 s (bands at 320 k-points) on 16 vCPUs (Intel Xeon), summing to 3.1 min.", "BoltzTraP2, band interpolation and Boltzmann transport, 3 runs (12 atoms, 3 bands): from 2 s (64 irreducible k-points) to 2 s (450 irreducible k-points) on 4 vCPUs (AMD EPYC), summing to 6 s.", "Together these used 51 vCPU-minutes."]}}